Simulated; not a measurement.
{"formula": "SrZrTeO6", "space_group": "P312", "property": "phonon spectrum", "method": {"name": "harmonic phonons by finite displacements in r²SCAN", "program": "The DFT code for the forces and phonopy 4.13 for the interpolation, with our own scripts for the force constants and sums", "known_error": "In our tests of r²SCAN on insulators without moments, the highest optical frequency at Γ, without any longitudinal shift, was typically 1.3% from the measured one (91 crystals) and the entropy at 298 K 1.2% (62), with nine in ten within about 6 and 4%, but one soft polar mode was 30% too low."}, "notes": ["The force constants are from frozen waves at 4 distinct wavevectors, on a superlattice that is at least 10 Å across.", "The LO–TO splitting is from Born charges and ε∞ found by perturbation theory with r²SCAN.", "The optical frequencies at Γ are without the shift of the longitudinal modes.", "The sums over the modes are given whether or not the crystal survives to each temperature, and leave out anharmonicity and thermal expansion.", "An instability between the calculated wavevectors could be missed, as could a weak one to a uniform strain.", "The Debye temperature is that of a Debye spectrum with the same mean frequency, and can lie far from the usual one, which rests on the sound waves.", "The dispersion's lines are in the reciprocal axes of the conventional cell, and run from Γ up to the wave that doubles the primitive cell. A point with * is interpolated, which is least sure for the lowest branches, and can make a real mode imaginary. At ζ = 0 the longitudinal modes have their shift for that direction.", "The values leave out spin–orbit coupling.", "The remaining notes are on the crystal's structure and ground state.", "The gap in r²SCAN is typically 20 to 30% too narrow, by our tests."], "values": {"has_imaginary_modes": false, "highest_frequency_cm-1": 719, "optical_frequencies_at_gamma_cm-1": [91, 128, 128, 143, 205, 205, 236, 285, 285, 306, 332, 332, 442, 442, 498, 498, 513, 554, 554, 592, 638, 644, 644, 688], "highest_longitudinal_frequency_at_gamma_cm-1": 719, "frequencies_at_zone_boundary_cm-1": {"L": [40, 70, 111, 112, 127, 141, 174, 192, 218, 243, 250, 263, 279, 325, 370, 451, 467, 480, 548, 549, 572, 596, 601, 634, 658, 669, 689], "M": [60, 78, 107, 107, 113, 135, 183, 193, 232, 236, 252, 272, 285, 319, 359, 453, 483, 483, 510, 562, 562, 595, 606, 642, 643, 693, 705], "A": [66, 66, 95, 110, 110, 122, 175, 188, 188, 246, 286, 286, 288, 339, 339, 445, 445, 495, 495, 550, 563, 563, 637, 638, 638, 680, 685]}, "dispersion_cm-1": {"(ζ, 0, 0)": {"ζ = 0": [0, 0, 0, 91, 128, 139, 143, 205, 206, 236, 285, 306, 311, 332, 348, 442, 479, 498, 513, 543, 554, 592, 615, 638, 644, 688, 719], "ζ = 1/4*": [42, 54, 93, 110, 121, 131, 140, 197, 217, 239, 282, 286, 296, 326, 354, 444, 482, 489, 513, 551, 561, 593, 611, 640, 643, 690, 713], "ζ = 1/2": [60, 78, 107, 107, 113, 135, 183, 193, 232, 236, 252, 272, 285, 319, 359, 453, 483, 483, 510, 562, 562, 595, 606, 642, 643, 693, 705]}, "(ζ, ζ, 0)": {"ζ = 0": [0, 0, 0, 91, 128, 139, 143, 205, 206, 236, 285, 306, 311, 332, 348, 442, 479, 498, 513, 543, 554, 592, 615, 638, 644, 688, 719], "ζ = 1/3*": [86, 87, 101, 113, 114, 132, 181, 194, 219, 240, 252, 275, 297, 304, 361, 456, 470, 492, 508, 564, 574, 580, 605, 635, 666, 691, 694], "ζ = 1/2": [60, 78, 107, 107, 113, 135, 183, 193, 232, 236, 252, 272, 285, 319, 359, 453, 483, 483, 510, 562, 562, 595, 606, 642, 643, 693, 705]}, "(0, 0, ζ)": {"ζ = 0": [0, 0, 0, 110, 128, 128, 172, 205, 205, 241, 285, 285, 306, 332, 332, 442, 442, 498, 498, 543, 554, 554, 638, 644, 644, 681, 688], "ζ = 1/4*": [41, 43, 64, 116, 120, 122, 175, 193, 200, 241, 282, 288, 298, 335, 337, 440, 448, 495, 498, 546, 555, 562, 638, 640, 642, 680, 686], "ζ = 1/2": [66, 66, 95, 110, 110, 122, 175, 188, 188, 246, 286, 286, 288, 339, 339, 445, 445, 495, 495, 550, 563, 563, 637, 638, 638, 680, 685]}}, "density_of_states": {"bin_width_cm-1": 40, "percent_of_modes": [0, 6, 9, 8, 6, 5, 8, 7, 4, 2, 0, 7, 6, 5, 8, 7, 5, 6]}, "mean_frequency_cm-1": 364, "mean_frequency_by_element_cm-1": {"Sr": 123, "Zr": 221, "Te": 252, "O": 447}, "debye_temperature_of_the_mean_frequency_K": 698, "widest_gap_cm-1": 69, "branch_groups": [{"branches": 15, "range_cm-1": [0, 371], "kinetic_energy_percent": {"O": 46, "Sr": 20, "Zr": 18, "Te": 16}}, {"branches": 12, "range_cm-1": [440, 719], "kinetic_energy_percent": {"O": 92}}], "zero_point_energy_meV_per_atom": 67.7, "vibrational_free_energy_meV_per_atom": {"50 K": 67, "100 K": 66, "200 K": 56, "298 K": 39, "600 K": -50, "1000 K": -221}, "vibrational_entropy_J_per_K_mol_atoms": {"50 K": 1.7, "100 K": 5.6, "200 K": 13.4, "298 K": 20.1, "600 K": 35.0, "1000 K": 47.1}, "isochoric_heat_capacity_J_per_K_mol_atoms": {"50 K": 3.5, "100 K": 8.0, "200 K": 14.8, "298 K": 18.8, "600 K": 23.0, "1000 K": 24.2}, "isochoric_specific_heat_at_298_K_J_per_g_K": 0.42, "mean_on_site_force_constant_N_per_m": {"Sr": 92, "Zr": 371, "Te": 745, "O": 220}, "rms_displacement_along_one_axis_at_298_K_Å": {"Sr": 0.092, "Zr": 0.081, "Te": 0.07, "O": 0.094}, "rms_displacement_along_one_axis_at_0_K_Å": {"Sr": 0.042, "Zr": 0.036, "Te": 0.031, "O": 0.057}, "rms_displacement_by_axis_at_298_K_Å": {"Sr": {"c": 0.08, "perpendicular to c": 0.097}, "Zr": {"c": 0.103, "perpendicular to c": 0.068}, "Te": {"c": 0.08, "perpendicular to c": 0.065}, "O": {"c": 0.098, "perpendicular to c": 0.092}}}, "structure": {"cell": {"a": 5.414, "c": 5.272}, "sites": [["Sr", "1a", 0, 0, 0], ["Zr", "1d", "1/3", "2/3", 0.5], ["Te", "1f", "2/3", "1/3", 0.5], ["O", "6l", 0.3885, 0.0238, 0.7062]], "relaxed_in": "r²SCAN", "starting_structure": "a calculated one, made by putting other elements into a structure from the Materials Project or the Crystallography Open Database and relaxing it with the learned potential PET-OMat"}, "ground_state": {"method": "r²SCAN", "program": "dft", "energy_above_hull_meV_per_atom": 25, "magnetic_order": "none"}, "notes_on_the_results": {"notes": ["The zone's boundary is listed only where a wave doubles the cell. The softest mode there has 46% of its kinetic energy on Sr, 28% on Zr, 14% on O and 11% on Te. Sr moves furthest."]}, "run_times": {"this_property": ["r²SCAN single point, 13 runs (9 atoms, 192 k-points): 18 to 37 s each on 4 vCPUs (Intel Xeon), summing to 5.6 min.", "r²SCAN single point, 34 runs (18 atoms, 96 k-points): 7 to 20 s each on 16 vCPUs, summing to 7.2 min.", "r²SCAN DFPT permittivity and Born charges with their ground state (9 atoms, 81 k-points, further k-points of its own for the field's response): 31 s on 4 vCPUs (Intel Xeon).", "phonopy, phonon spectrum and thermal properties from given force constants (9 atoms): 3 s on 4 vCPUs (Intel Xeon).", "phonopy, phonon density of states from given force constants (9 atoms): 2 s on 4 vCPUs (Intel Xeon).", "phonopy, phonon dispersion from given force constants (9 atoms): 1 s on 4 vCPUs (Intel Xeon).", "Together these used 2.3 vCPU-hours."]}}